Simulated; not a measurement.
{"formula": "K5Nb(CN)8", "space_group": "I-4", "property": "infrared spectrum", "method": {"name": "r²SCAN, from the harmonic vibrations at Γ and the Born charges", "program": "dft", "known_error": "In our tests of r²SCAN on 200 measured infrared and Raman lines of 41 crystals, half of the frequencies were within 1.6% and nine in ten within 7%, soft ones worst, but no intensity was compared with a measurement."}, "notes": ["By symmetry, the optical modes are 15A, seen in Raman spectra alone; and 16B + 16E, seen in both Raman and infrared spectra.", "Only a few kinds of bond are examined in naming a mode's motion, so it may also stretch others.", "The lines are at their harmonic, transverse frequencies, and a negative one is imaginary. Stability away from Γ wasn't calculated. Intensities are areas, averaged over directions and for a mole of the formula as it's written. A relative one has the largest as 100, and is null where symmetry forbids the line. Brackets give the direction of the field that is absorbed. Only the main shares of the kinetic energy are given.", "The remaining notes are on the crystal's structure and ground state.", "The gap in r²SCAN is typically 20 to 30% too narrow, by our tests."], "caution": "Some of these results are doubtful; see the notes after them.", "structure": {"cell": {"a": 9.197, "c": 9.091}, "sites": [["K", "2a", 0, 0, 0], ["K", "8g", 0.1283, 0.2313, 0.6447], ["Nb", "2c", 0, 0.5, 0.25], ["C", "8g", 0.0341, 0.364, 0.0465], ["C", "8g", 0.0651, 0.274, 0.3077], ["N", "8g", 0.0471, 0.2963, 0.9387], ["N", "8g", 0.1006, 0.1536, 0.3303]], "relaxed_in": "r²SCAN", "starting_structure": "a measured one from the Crystallography Open Database"}, "values": {"infrared_active_lines": 32, "strongest_line_cm-1": 2074, "its_intensity_km_per_mol": 2745, "total_intensity_km_per_mol": 5296, "highest_polar_longitudinal_frequency_cm-1": 2140, "lines": [{"frequency_cm-1": -10, "symmetry": "B (∥ c)", "relative_intensity": 2, "raman_active": true, "kinetic_energy": "K 90%"}, {"frequency_cm-1": 41, "symmetry": "E (⊥ c)", "relative_intensity": 0, "raman_active": true, "kinetic_energy": "K 47%, N 39%"}, {"frequency_cm-1": 58, "symmetry": "B (∥ c)", "relative_intensity": 0, "raman_active": true, "kinetic_energy": "K 52%, N 35%"}, {"frequency_cm-1": 90, "symmetry": "A", "relative_intensity": null, "raman_active": true, "kinetic_energy": "K 58%, N 35%"}, {"frequency_cm-1": 96, "symmetry": "A", "relative_intensity": null, "raman_active": true, "kinetic_energy": "K 89%"}, {"frequency_cm-1": 99, "symmetry": "E (⊥ c)", "relative_intensity": 1, "raman_active": true, "kinetic_energy": "K 57%, N 29%"}, {"frequency_cm-1": 109, "symmetry": "E (⊥ c)", "relative_intensity": 8, "raman_active": true, "kinetic_energy": "K 45%, N 35%"}, {"frequency_cm-1": 109, "symmetry": "B (∥ c)", "relative_intensity": 0, "raman_active": true, "kinetic_energy": "K 92%"}, {"frequency_cm-1": 119, "symmetry": "A", "relative_intensity": null, "raman_active": true, "kinetic_energy": "K 86%"}, {"frequency_cm-1": 120, "symmetry": "E (⊥ c)", "relative_intensity": 5, "raman_active": true, "kinetic_energy": "K 51%, N 28%"}, {"frequency_cm-1": 128, "symmetry": "B (∥ c)", "relative_intensity": 0, "raman_active": true, "kinetic_energy": "K 50%, N 39%"}, {"frequency_cm-1": 135, "symmetry": "A", "relative_intensity": null, "raman_active": true, "kinetic_energy": "K 47%, N 42%"}, {"frequency_cm-1": 136, "symmetry": "E (⊥ c)", "relative_intensity": 0, "raman_active": true, "kinetic_energy": "K 78%, N 15%"}, {"frequency_cm-1": 138, "symmetry": "B (∥ c)", "relative_intensity": 3, "raman_active": true, "kinetic_energy": "K 49%, Nb 24%, N 17%"}, {"frequency_cm-1": 140, "symmetry": "E (⊥ c)", "relative_intensity": 7, "raman_active": true, "kinetic_energy": "N 55%, K 31%", "motion": "shifts CN groups"}, {"frequency_cm-1": 152, "symmetry": "A", "relative_intensity": null, "raman_active": true, "kinetic_energy": "N 71%, C 22%", "motion": "shifts CN groups"}, {"frequency_cm-1": 159, "symmetry": "A", "relative_intensity": null, "raman_active": true, "kinetic_energy": "N 76%", "motion": "shifts CN groups"}, {"frequency_cm-1": 167, "symmetry": "E (⊥ c)", "relative_intensity": 3, "raman_active": true, "kinetic_energy": "N 59%, K 27%", "motion": "shifts CN groups"}, {"frequency_cm-1": 167, "symmetry": "B (∥ c)", "relative_intensity": 6, "raman_active": true, "kinetic_energy": "N 66%, K 24%", "motion": "shifts CN groups"}, {"frequency_cm-1": 176, "symmetry": "B (∥ c)", "relative_intensity": 0, "raman_active": true, "kinetic_energy": "N 85%", "motion": "shifts CN groups"}, {"frequency_cm-1": 182, "symmetry": "E (⊥ c)", "relative_intensity": 2, "raman_active": true, "kinetic_energy": "N 66%, K 21%", "motion": "shifts CN groups"}, {"frequency_cm-1": 185, "symmetry": "B (∥ c)", "relative_intensity": 0, "raman_active": true, "kinetic_energy": "N 86%", "motion": "shifts CN groups"}, {"frequency_cm-1": 201, "symmetry": "A", "relative_intensity": null, "raman_active": true, "kinetic_energy": "N 85%", "motion": "shifts CN groups"}, {"frequency_cm-1": 312, "symmetry": "E (⊥ c)", "relative_intensity": 0, "raman_active": true, "kinetic_energy": "C 53%, N 45%", "motion": "shifts CN groups"}, {"frequency_cm-1": 320, "symmetry": "A", "relative_intensity": null, "raman_active": true, "kinetic_energy": "N 55%, C 45%", "motion": "shifts CN groups"}, {"frequency_cm-1": 321, "symmetry": "E (⊥ c)", "relative_intensity": 0, "raman_active": true, "kinetic_energy": "C 67%, N 33%", "motion": "turns CN groups"}, {"frequency_cm-1": 328, "symmetry": "B (∥ c)", "relative_intensity": 0, "raman_active": true, "kinetic_energy": "C 73%, N 26%", "motion": "turns CN groups"}, {"frequency_cm-1": 334, "symmetry": "A", "relative_intensity": null, "raman_active": true, "kinetic_energy": "C 70%, N 30%", "motion": "turns CN groups"}, {"frequency_cm-1": 335, "symmetry": "B (∥ c)", "relative_intensity": 0, "raman_active": true, "kinetic_energy": "N 54%, C 46%", "motion": "shifts CN groups"}, {"frequency_cm-1": 348, "symmetry": "E (⊥ c)", "relative_intensity": 1, "raman_active": true, "kinetic_energy": "C 55%, N 37%"}, {"frequency_cm-1": 348, "symmetry": "B (∥ c)", "relative_intensity": 2, "raman_active": true, "kinetic_energy": "C 60%, N 32%"}, {"frequency_cm-1": 359, "symmetry": "A", "relative_intensity": null, "raman_active": true, "kinetic_energy": "N 54%, C 46%", "motion": "shifts CN groups"}, {"frequency_cm-1": 399, "symmetry": "A", "relative_intensity": null, "raman_active": true, "kinetic_energy": "C 84%, N 16%", "motion": "turns CN groups"}, {"frequency_cm-1": 402, "symmetry": "E (⊥ c)", "relative_intensity": 2, "raman_active": true, "kinetic_energy": "C 65%, N 23%", "motion": "turns CN groups"}, {"frequency_cm-1": 418, "symmetry": "A", "relative_intensity": null, "raman_active": true, "kinetic_energy": "C 85%", "motion": "turns CN groups"}, {"frequency_cm-1": 434, "symmetry": "E (⊥ c)", "relative_intensity": 0, "raman_active": true, "kinetic_energy": "C 86%", "motion": "turns CN groups"}, {"frequency_cm-1": 450, "symmetry": "B (∥ c)", "relative_intensity": 0, "raman_active": true, "kinetic_energy": "C 80%", "motion": "turns CN groups"}, {"frequency_cm-1": 452, "symmetry": "B (∥ c)", "relative_intensity": 0, "raman_active": true, "kinetic_energy": "C 83%", "motion": "turns CN groups"}, {"frequency_cm-1": 467, "symmetry": "A", "relative_intensity": null, "raman_active": true, "kinetic_energy": "C 89%", "motion": "turns CN groups"}, {"frequency_cm-1": 475, "symmetry": "B (∥ c)", "relative_intensity": 0, "raman_active": true, "kinetic_energy": "C 60%, Nb 27%"}, {"frequency_cm-1": 496, "symmetry": "E (⊥ c)", "relative_intensity": 2, "raman_active": true, "kinetic_energy": "C 65%, Nb 24%", "motion": "turns CN groups"}, {"frequency_cm-1": 2074, "symmetry": "E (⊥ c)", "relative_intensity": 100, "raman_active": true, "kinetic_energy": "C 55%, N 45%", "motion": "stretches C–N"}, {"frequency_cm-1": 2081, "symmetry": "B (∥ c)", "relative_intensity": 7, "raman_active": true, "kinetic_energy": "C 55%, N 45%", "motion": "stretches C–N"}, {"frequency_cm-1": 2110, "symmetry": "A", "relative_intensity": null, "raman_active": true, "kinetic_energy": "C 55%, N 45%", "motion": "stretches C–N"}, {"frequency_cm-1": 2132, "symmetry": "B (∥ c)", "relative_intensity": 27, "raman_active": true, "kinetic_energy": "C 55%, N 45%", "motion": "stretches C–N"}, {"frequency_cm-1": 2135, "symmetry": "E (⊥ c)", "relative_intensity": 10, "raman_active": true, "kinetic_energy": "C 55%, N 45%", "motion": "stretches C–N"}, {"frequency_cm-1": 2150, "symmetry": "A", "relative_intensity": null, "raman_active": true, "kinetic_energy": "C 55%, N 45%", "motion": "stretches C–N"}]}, "ground_state": {"method": "r²SCAN", "program": "dft", "energy_above_hull_meV_per_atom": 141, "magnetic_order": "none"}, "notes_on_the_results": {"notes": ["The Born charges, as means over directions and each element's atoms, are 1.24 for K, −0.80 for Nb, 0.48 for C and −1.16 for N. A line's dipole needn't follow from the mean Born charges, since their principal values run from 0.95 to 1.49 for K, from −1.19 to −0.04 for Nb, from −0.19 to 1.88 for C and from −2.44 to −0.57 for N.", "The lowest vibration at Γ, at 10i cm⁻¹, is too near zero to tell whether the crystal would distort."]}, "run_times": {"this_property": ["r²SCAN DFPT Γ-point phonons, permittivity and Born charges with their ground state (22 atoms, 45 k-points, further k-points of its own for the field's response): 70 s on 16 vCPUs (Intel Xeon)."]}}